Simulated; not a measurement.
{"formula": "C8H6N4O2", "space_group": "P2_1/c", "property": "orbital make-up of the electronic states", "method": {"name": "r²SCAN+rVV10, with Löwdin's projections of the states", "program": "our DFT code", "known_error": "In our tests on 61 crystals, our DFT code and VASP agreed within 0.05 eV on a centre and 1 point on a share nine times in ten, but another choice of orbitals often changes a share by 10 to 60% of itself, and typically moves a centre by 0.1 eV, or by 0.3 for an early metal's d and 0.7 for a metal's p."}, "notes": ["Our DFT code projects the states on free atoms' orbitals, made orthogonal by Löwdin's method, and our own script averages over energy, so counts and shares are approximate.", "A shell's centre is the mean energy of the middle 80% of its filled states, over all its element's atoms, and its marks are the means around their 10% and 90% points. Its count includes its share of the bonds, so a formally empty shell has one too.", "Energies are from the valence-band top, and states are counted down to −12 eV. A shell may have gaps between its marks, so its centre is a mean and needn't be a level. Weight in a distant band can pull a mark far out, and the centre too.", "The shares of the highest filled and the lowest empty state are means over any states that are degenerate with them. Those within 0.3 eV can differ, since a flatter band nearby can outweigh that state.", "The rest of the states lies in shells that aren't named, such as most elements' outer s, or in no orbital, as between the atoms.", "The remaining notes are on the crystal's structure and ground state.", "In a crystal of molecules, the gap in r²SCAN+rVV10 was typically 35 to 45% narrower than by G₀W₀ in our tests."], "caution": "Some of these results are doubtful; see the notes after them.", "structure": {"cell": {"a": 3.606, "b": 15.898, "c": 13.658, "beta": 105.13}, "sites": [["C", "4e", 0.0679, 0.0077, 0.3684], ["C", "4e", 0.0926, 0.5607, 0.8062], ["C", "4e", 0.0732, 0.0513, 0.7982], ["C", "4e", 0.107, 0.5825, 0.1711], ["C", "4e", 0.2035, 0.1972, 0.8704], ["C", "4e", 0.2457, 0.5236, 0.3383], ["C", "4e", 0.2603, 0.5911, 0.275], ["C", "4e", 0.3101, 0.6369, 0.8521], ["H", "4e", 0.1219, 0.6336, 0.1198], ["H", "4e", 0.1965, 0.0021, 0.4489], ["H", "4e", 0.2939, 0.2261, 0.809], ["H", "4e", 0.3708, 0.5282, 0.4192], ["H", "4e", 0.3949, 0.6493, 0.3074], ["H", "4e", 0.4419, 0.1873, 0.5195], ["O", "4e", 0.4076, 0.6932, 0.8033], ["O", "4e", 0.3993, 0.636, 0.9523], ["N", "4e", 0.003, 0.1018, 0.9593], ["N", "4e", 0.0742, 0.1698, 0.0116], ["N", "4e", 0.0823, 0.1175, 0.8692], ["N", "4e", 0.2004, 0.2304, 0.9584]], "relaxed_in": "r²SCAN+rVV10", "starting_structure": "a measured one from the Crystallography Open Database"}, "values": {"filled_shells": {"C 2p": {"electrons_per_atom": 2.7, "centre_eV": -4.82, "lower_mark_eV": -9.9, "upper_mark_eV": -0.8}, "H 1s": {"electrons_per_atom": 0.7, "centre_eV": -6.01, "lower_mark_eV": -10.4, "upper_mark_eV": -3.0}, "O 2p": {"electrons_per_atom": 4.7, "centre_eV": -3.63, "lower_mark_eV": -8.1, "upper_mark_eV": -0.6}, "N 2p": {"electrons_per_atom": 3.2, "centre_eV": -4.83, "lower_mark_eV": -11.2, "upper_mark_eV": -1.6}}, "shares_within_0.3_eV_of_the_valence_band_top_percent": {"C 2p": 86, "N 2p": 9, "O 2p": 5, "the rest": 1}, "shares_within_0.3_eV_of_the_conduction_band_bottom_percent": {"C 2p": 68, "N 2p": 16, "O 2p": 12, "the rest": 4}, "shares_of_the_highest_filled_state_percent": {"C 2p": 89, "N 2p": 7, "O 2p": 3, "the rest": 1}, "shares_of_the_lowest_empty_state_percent": {"C 2p": 72, "O 2p": 12, "N 2p": 12, "the rest": 4}}, "ground_state": {"method": "r²SCAN+rVV10", "program": "our DFT code", "energy_above_hull_meV_per_atom": 294, "magnetic_order": "none"}, "notes_on_the_results": {"notes": ["What a shell has below the lowest energy that is counted, as in the 2s bands of N, O and F, is left out, so its count can be short. That limit may run through a band here, so the marks and centres of H 1s and N 2p may depend on it.", "The remaining notes are on the crystal's structure and ground state.", "Its volume ends 7% smaller and its cell's a ends 6% shorter than in the measured structure from which it began. The calculation leaves out thermal and zero-point expansion."]}, "run_times": {"this_property": ["Our DFT code, r²SCAN+rVV10 single point with density of states (80 atoms, 63 k-points, 300-point k-mesh for the density of states): 6.0 min on 16 vCPUs (Intel Xeon)."]}}